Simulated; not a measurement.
{"formula": "Ca(AsF6)2", "space_group": "P-4m2", "property": "Seebeck coefficient against doping and temperature", "of": {"carriers": "electrons"}, "method": {"name": "Boltzmann equation at a constant relaxation time, on HSE06's bands with spin–orbit coupling, as our own script fitted them to its levels and r²SCAN's", "program": "The DFT code and BoltzTraP2 26.3.1", "known_error": "In our only tests with gaps over 1 eV in r²SCAN, on three oxides and TiCoSb, whose gaps reach 2.2 eV, it fell short of all 14 measured coefficients, typically by a third."}, "notes": ["BoltzTraP2 interpolated the bands from 47 k-points that symmetry leaves distinct, and misses further points near the edges by about 1 meV.", "Each mass is that of one parabolic band with as many electrons and the same conductivity or Seebeck coefficient.", "The values without an axis are for grains of all orientations side by side.", "While one sign of carrier conducts, the coefficient depends on how the relaxation time changes with energy, and not on its length. The second set of values has scattering in proportion to the density of states, which in doped crystals missed measurements by more, nearly always falling short, and sometimes had the wrong sign.", "The highest power factor is sought among the dopings of 10¹⁷ to 10²¹ per cm³ that give the coefficient the carriers' own sign, and leave the Fermi level within 0.5 eV of the gap.", "Doping only moves the Fermi level in the static crystal's bands, which is crude at 10²¹ per cm³. Phonon drag and polarons are left out, and whether the crystal can be so doped or so heated isn't calculated.", "The remaining notes are on the crystal's structure and ground state.", "The gap of a halide in r²SCAN+rVV10 is typically 25 to 35% too narrow, by our tests."], "values": {"net_doping_per_cm3": [1e+18, 1e+19, 1e+20, 1e+21], "seebeck_coefficient_microvolt_per_K": {"300 K": [-462, -267, -102, -24], "600 K": [-552, -356, -171, -46], "900 K": [-606, -408, -217, -67]}, "seebeck_coefficient_with_scattering_by_density_of_states_microvolt_per_K": {"300 K": [-411, -220, -69, -6], "600 K": [-501, -305, -126, -14], "900 K": [-552, -355, -167, -25]}, "seebeck_coefficient_by_axis_microvolt_per_K": {"a": {"300 K": [-462, -267, -102, -26], "600 K": [-553, -356, -171, -51], "900 K": [-607, -410, -219, -75]}, "c": {"300 K": [-461, -267, -101, -20], "600 K": [-552, -355, -170, -35], "900 K": [-603, -405, -214, -48]}}, "conductivity_over_relaxation_time_1e18_per_ohm_m_s": {"300 K": [0.035, 0.35, 3.4, 27], "600 K": [0.034, 0.34, 3.3, 27], "900 K": [0.032, 0.32, 3.1, 25]}, "conductivity_over_relaxation_time_by_axis_1e18_per_ohm_m_s": {"a": {"300 K": [0.036, 0.35, 3.4, 28], "600 K": [0.034, 0.34, 3.3, 27], "900 K": [0.033, 0.33, 3.2, 27]}, "c": {"300 K": [0.034, 0.34, 3.3, 26], "600 K": [0.033, 0.33, 3.2, 25], "900 K": [0.031, 0.31, 3.0, 23]}}, "fermi_level_above_the_conduction_band_bottom_eV": {"300 K": [-0.07, -0.01, 0.09, 0.41], "600 K": [-0.2, -0.08, 0.07, 0.4], "900 K": [-0.35, -0.17, 0.03, 0.39]}, "conductivity_mass_in_electron_masses": {"300 K": [0.8, 0.8, 0.83, 1.0], "600 K": [0.84, 0.84, 0.86, 1.1], "900 K": [0.88, 0.88, 0.9, 1.1]}, "seebeck_mass_in_electron_masses": {"300 K": [0.78, 0.78, 0.79, 0.79], "600 K": [0.79, 0.79, 0.8, 0.78], "900 K": [0.8, 0.8, 0.8, 0.76]}, "highest_power_factor_over_relaxation_time_1e10_W_per_m_K2_s": {"300 K": 3.6, "600 K": 9.8, "900 K": 17}, "doping_at_that_power_factor_per_cm3": {"300 K": 6e+19, "600 K": 2e+20, "900 K": 3e+20}, "seebeck_coefficient_at_that_power_factor_microvolt_per_K": {"300 K": -132, "600 K": -136, "900 K": -146}, "gap_of_these_bands_eV": 8.0}, "structure": {"cell": {"a": 5.281, "c": 7.47}, "sites": [["Ca", "1a", 0, 0, 0], ["As", "2g", 0, 0.5, 0.2522], ["F", "2g", 0, 0.5, 0.0123], ["F", "2g", 0, 0.5, 0.4778], ["F", "8l", 0.2269, 0.2619, 0.2347]], "relaxed_in": "r²SCAN+rVV10", "starting_structure": "a calculated one from the Materials Project"}, "ground_state": {"method": "r²SCAN+rVV10", "program": "dft", "energy_above_hull_meV_per_atom": 42, "magnetic_order": "none"}, "notes_on_the_results": {"notes": ["The bands are r²SCAN's, corrected by a fit to HSE06's own levels at 40 k-points. Near the edges the fit misses a point that is left out of it by about 2 meV, on average.", "The bands have a gap of 8.00 eV, against a gap of 6.40 eV in r²SCAN with spin–orbit coupling.", "Within 0.3 eV of their bottom, the conduction bands have minima at Γ (one valley).", "The remaining notes are on the crystal's structure and ground state.", "The crystal lies 42 meV per atom above another structure of this formula, one built by analogy with a form of MnAs₂F₁₂, in space group I-42d."]}, "run_times": {"this_property": ["r²SCAN single point, 2 runs (15 atoms): 9 s (75 k-points) and 12 s (245 k-points) on 4 vCPUs (AMD EPYC).", "r²SCAN single point with band energies, 2 runs (15 atoms, 75 k-points): 10 s (bands at 6 k-points) and 12 s (bands at 40 k-points) on 4 vCPUs (AMD EPYC).", "r²SCAN+SOC single point with band energies, 3 runs (15 atoms, 75 k-points): from 12 s (bands at 10 k-points) to 19 s (bands at 49 k-points) on 16 vCPUs (AMD EPYC), summing to 47 s.", "Gaussian-process model of a hybrid's correction to the bands, 3 runs: 1 s each on 4 vCPUs (AMD EPYC), summing to 3 s.", "HSE06+SOC single point with band energies, 3 runs (15 atoms, 32 k-points, light settings): from 1.9 min (bands at 9 k-points) to 2.5 min (bands at 12 k-points) on 16 vCPUs (AMD EPYC), summing to 6.5 min.", "BoltzTraP2, band interpolation and Boltzmann transport (15 atoms, 34 bands, 47 irreducible k-points): 10 s on 4 vCPUs (AMD EPYC).", "BoltzTraP2, band interpolation and search for valleys (15 atoms, 34 bands, 47 irreducible k-points): 3 s on 4 vCPUs (AMD EPYC).", "Together these used 2.0 vCPU-hours."]}}